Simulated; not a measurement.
{"formula": "YPS4", "space_group": "P-1", "property": "refractive index and optical absorption", "method": {"name": "r²SCAN+rVV10 by independent particles, moved to HSE06's gap, without excitons, local fields, phonons or spin–orbit coupling", "program": "dft", "known_error": "In our tests on 54 crystals with direct gaps over 1.2 eV, it missed the refractive index measured below the gap by 3% on average, while Abbe numbers were about a quarter too high, and absorption near the edge was often only half the measured."}, "notes": ["Local fields would lower the index and the absorption most for light polarised perpendicular to its layers. In our tests on four layered semiconductors, that index less the one within the layers was 0.2 to 0.6 too high, so a large birefringence may be half the real one, and a small one many times too small or of the wrong sign.", "The onsets share the error of HSE06's gap. In our tests on 150 semiconductors to which it gave 1 to 4 eV, HSE06 missed the measured gap by 0.3 eV on average, and was up to about 1 eV too narrow in ionic ones.", "Coordinates of k are in the reciprocal axes of the conventional cell.", "The remaining notes are on the crystal's structure and ground state.", "The gap in r²SCAN+rVV10 is typically 20 to 30% too narrow, by our tests."], "caution": "The crystal's structure or ground state is in some doubt; see the notes after the results.", "values": {"refractive_index_at_long_wavelengths": 2.29, "electronic_permittivity": 5.24, "refractive_index_at_589_nm": 2.39, "refractive_index_at_589_nm_by_polarisation": {"at 26° from c": 2.3, "at 21° from b": 2.38, "nearly perpendicular to the bc plane": 2.47}, "birefringence_at_long_wavelengths": 0.149, "birefringence_at_589_nm": 0.172, "abbe_number": 18, "onset_of_direct_absorption_at_1_per_μm_eV": 3.49, "onset_above_band_gap_eV": 0.44, "onset_of_direct_absorption_at_10_per_μm_eV": 4.08, "direct_absorption_at_589_nm_per_μm": 0, "efficiency_of_an_ideal_solar_cell_0.5_μm_thick_by_direct_absorption_percent": 1.9}, "structure": {"cell": {"a": 6.401, "b": 6.51, "c": 6.852, "alpha": 86.93, "beta": 87.51, "gamma": 84.22}, "sites": [["Y", "2i", 0.2093, 0.2118, 0.0658], ["P", "2i", 0.302, 0.7589, 0.7957], ["S", "2i", 0.0951, 0.0162, 0.7389], ["S", "2i", 0.1168, 0.523, 0.7635], ["S", "2i", 0.3796, 0.7694, 0.085], ["S", "2i", 0.4403, 0.2582, 0.3804]], "relaxed_in": "r²SCAN+rVV10", "starting_structure": "a calculated one from the Alexandria database"}, "ground_state": {"method": "r²SCAN+rVV10", "program": "dft", "energy_above_hull_meV_per_atom": 15, "magnetic_order": "none"}, "notes_on_the_results": {"notes": ["Every transition is moved up by 0.69 eV, which makes the least direct gap 3.15 eV, as in HSE06. The band gap in HSE06 is 3.05 eV, and without phonons nothing is absorbed between the two.", "The transition across r²SCAN+rVV10's least direct gap, at a point near k = (0.15, 0, 0.42), is weak: its Kane energy 2|p|²/m is 0.14 eV, as a mean over polarisations. The first transition at that point whose mean Kane energy is 1 eV or more lies 2.16 eV higher.", "Direct absorption that is under 1 per μm, but can still matter in a thick piece, begins at the least direct gap of 3.15 eV.", "Some polarisation reaches 1 per μm at 3.18 eV, and at 3.73 eV all of them do, a spread of 0.55 eV. The first polarisation lies at 48° from a and the last at 28° from c, 85° apart. In between, the strongest absorption falls back to 1.8 per μm, at 3.44 eV.", "Up to 10 eV, the mean ε₂, smoothed, has a peak of 7.9 at 7.5 eV.", "Sunlight (AM1.5G) offers 1.6 mA/cm² above the band gap of 3.05 eV, of which a film 500 nm thick on a mirror, with no reflection at its front, absorbs 0.8 by direct transitions. With only the radiative loss of a perfect absorber with that gap, a film's efficiency would be 1.9%.", "The remaining notes are on the crystal's structure and ground state.", "The crystal lies 15 meV per atom above another structure of this formula, a measured one (COD 1536859) in space group I4_1/acd."]}, "run_times": {"this_property": ["HSE06 single point with band energies (12 atoms, 36 k-points, bands at 10 k-points): 28 s on 16 vCPUs (AMD EPYC).", "r²SCAN+rVV10 single point with independent-particle optics, 2 runs (12 atoms, 60 k-points): 11 s (1 k-point for the optics, 31 empty bands) and 93 s (63 empty bands) on 16 vCPUs (AMD EPYC).", "Together these used 35 vCPU-minutes."]}}